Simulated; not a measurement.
{"formula": "AgZn2GaO4", "space_group": "I-42m", "property": "lattice thermal conductivity", "of": {"temperature_K": 300}, "method": {"name": "the phonons' Boltzmann equation with three-phonon, four-phonon and isotope scattering, and wave-like tunnelling between branches, on forces from r²SCAN", "program": "The DFT code, phono3py 4.13 and FourPhonon 1.3, with our own scripts for the force constants", "known_error": "In our test of r²SCAN near 300 K on 44 crystals that are bonded in three dimensions, it lay typically 13% above single crystals' measured values and 50% above polycrystals', and one in ten was off by a factor of 2."}, "notes": ["The crystal is taken as perfectly ordered, and any mixing of its elements on one kind of site, as in a solid solution, would usually lower the conductivity, and greatly if their masses differ widely.", "The conductivity is a mean over directions, for the perfect lattice as it is at 0 K, whether or not that survives to this temperature.", "The force constants were fitted to the forces in 140 randomly displaced supercells, with Born charges found by perturbation theory with r²SCAN.", "The strongest bonds set the cubic forces' share, which says little of a loosely held atom.", "The carriers' medians are weighted by the heat that each mode carries, and that of the free path needn't be the product of the other two. These medians follow whichever modes still carry the heat, so more scattering can raise them.", "Branches are counted from the lowest at each wavevector.", "The phonons' mesh has 1,210 wavevectors, and a listed mode's share of the heat is that of all its equivalent wavevectors together. The modes nearest Γ also stand for the longer waves that the mesh misses, so their shares, and those of the lowest frequencies, depend on the mesh. The four-phonon rates are sampled at random, so the lifetime and share of a mode that is scattered mostly that way can be far off.", "Tunnelling between branches is in the conductivity, and is left out of the shares of the heat and of the medians.", "The grains' walls are taken to scatter every phonon.", "Wavevectors q are in the reciprocal axes of the conventional cell.", "The remaining notes are on the crystal's structure and ground state.", "r²SCAN puts Cu's and Ag's filled d levels too high, so such a compound's gap is typically 0.8 to 1.5 eV too narrow, and can close."], "structure": {"cell": {"a": 4.84, "c": 8.588}, "sites": [["Ag", "2a", 0, 0, 0], ["Zn", "4d", 0, 0.5, 0.25], ["Ga", "2b", 0, 0, 0.5], ["O", "8i", 0.2091, 0.2091, 0.3637]], "relaxed_in": "r²SCAN", "starting_structure": "a calculated one from the Alexandria database"}, "values": {"conductivity_W_per_m_K": 3.7, "conductivity_by_axis_W_per_m_K": {"a": 3.7, "b": 3.7, "c": 3.8}, "isotopically_pure_conductivity_W_per_m_K": 3.8, "conductivity_in_100_nm_grains_W_per_m_K": 3.1, "frequency_below_which_heat_is_carried_in_100_nm_grains_cm-1": {"50%": 103, "90%": 200}, "percent_of_heat_by_the_lowest_three_branches_in_100_nm_grains": 31, "lattice_thermal_diffusivity_mm2_per_s": 1.4, "isochoric_heat_capacity_MJ_per_m3_K": 2.66, "heat_carriers": {"median_free_path_nm": 8.9, "median_speed_km_per_s": 1.9, "median_lifetime_ps": 4.1, "percent_of_heat_capacity_that_carries_half_the_heat": 3.9}, "frequency_below_which_heat_is_carried_cm-1": {"50%": 90, "90%": 188}, "percent_of_heat_by_frequency_cm-1": {"0 to 50": 35, "50 to 100": 20, "100 to 150": 23, "150 to 200": 14, "200 to 250": 3, "250 to 300": 1, "over 300": 5}, "percent_of_heat_by_branch": {"1": 16, "2": 17, "3": 7, "4": 9, "5": 6, "6": 5, "7 to 24": 39}, "modes_that_carry_the_most_heat": [{"branch": 2, "at": "q = (1/11, 0, 0)", "equivalent_wavevectors": 4, "frequency_cm-1": 15, "speed_km_per_s": 2.3, "lifetime_ps": 77, "percent_of_heat": 2.5}, {"branch": 1, "at": "q = (1/11, 0, 0)", "equivalent_wavevectors": 4, "frequency_cm-1": 13, "speed_km_per_s": 2.1, "lifetime_ps": 84, "percent_of_heat": 2.4}, {"branch": 1, "at": "q = (1/11, 0, 1/5)", "equivalent_wavevectors": 8, "frequency_cm-1": 16, "speed_km_per_s": 1.7, "lifetime_ps": 58, "percent_of_heat": 2.1}, {"branch": 1, "at": "q = (2/11, 1/11, 1/5)", "equivalent_wavevectors": 16, "frequency_cm-1": 30, "speed_km_per_s": 2.2, "lifetime_ps": 22, "percent_of_heat": 2.0}, {"branch": 3, "at": "q = (1/11, 0, 0)", "equivalent_wavevectors": 4, "frequency_cm-1": 33, "speed_km_per_s": 5.0, "lifetime_ps": 12, "percent_of_heat": 1.9}, {"branch": 3, "at": "q = (0, 0, 1/5)", "equivalent_wavevectors": 2, "frequency_cm-1": 36, "speed_km_per_s": 4.2, "lifetime_ps": 23, "percent_of_heat": 1.8}, {"branch": 2, "at": "q = (1/11, 0, 1/5)", "equivalent_wavevectors": 8, "frequency_cm-1": 29, "speed_km_per_s": 2.5, "lifetime_ps": 20, "percent_of_heat": 1.7}, {"branch": 1, "at": "q = (1/11, 1/11, 1/5)", "equivalent_wavevectors": 8, "frequency_cm-1": 21, "speed_km_per_s": 1.7, "lifetime_ps": 48, "percent_of_heat": 1.6}], "heat_capacity_weighted_anharmonic_linewidth_percent_of_frequency": 2.6, "cubic_forces_at_classical_thermal_displacements_percent_of_harmonic": 21, "four_phonon_percent_of_heat_carrying_phonons_scattering": 23, "tunnelling_percent_of_conductivity": 6}, "ground_state": {"method": "r²SCAN", "program": "dft", "energy_above_hull_meV_per_atom": 79, "magnetic_order": "none"}, "notes_on_the_results": {"notes": ["The conductivity would be 40% higher without four-phonon scattering, and 1% lower in the relaxation-time approximation.", "Our own correction for the longest sound waves, which phono3py's mesh samples poorly, gives 7% of the conductivity.", "Tunnelling isn't calculated again for the mean values without four-phonon scattering, with one isotope of each element and in grains, but is held at 0.21 W/(m K).", "By the fitted force constants, the lowest optical mode at Γ is 69 cm⁻¹, moving the atoms mostly perpendicular to c, with 58% of its kinetic energy on Ag, 29% on Zn and 11% on O; and the lowest mode of the waves that double the cell, at q = (1/2, 0, 1/2), is 45 cm⁻¹, moving the atoms mostly along c, with 90% of its kinetic energy on Ag.", "A separate calculation of its harmonic spectrum, by frozen waves, found no imaginary mode at its own wavevectors."]}, "run_times": {"this_property": ["Drawing of randomly displaced supercells: 1 s on 4 vCPUs (AMD EPYC).", "r²SCAN single point, 144 runs: from 7 s (24 atoms, 50 k-points) to 90 s (40 atoms, 112 k-points) on 16 vCPUs (AMD EPYC), summing to 46 min.", "r²SCAN DFPT permittivity and Born charges with their ground state (8 atoms, 432 k-points, 12×12×12 k-mesh for the density and further k-points of its own for the field's response): 97 s on 16 vCPUs (AMD EPYC).", "phono3py and FourPhonon, phonon Boltzmann transport with three-phonon scattering and randomly sampled four-phonon processes, after a fit of force constants to given forces (8 atoms, 1,210 three-phonon q-points): 2.7 min on 16 vCPUs (AMD EPYC).", "Together these used 13 vCPU-hours."]}}